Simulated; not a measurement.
{"formula": "Mn2CoGe", "space_group": "Imm2", "property": "dilute substitutional solute", "of": {"solute": "Ba"}, "method": {"name": "r²SCAN supercell, relaxed in a fixed cell and corrected for its strain", "program": "dft", "known_error": "In pure non-magnetic metals, plain r²SCAN missed 22 measured heats of solution by 0.13 eV on average and up to 0.5, 32 changes of volume by 0.6 Å³ and up to 3.8, with transition metals' the worst, and 18 bindings with a vacancy by 0.07 eV and up to 0.2, and all three heats at saturation were 0.3 to 0.7 eV too high; no compound was checked; no magnet was checked in this functional."}, "notes": ["One atom of Ba took the place of one of Mn or Co or Ge in an antiferromagnetic supercell of 64 atoms that repeats every 10.4 Å, and the atoms were relaxed in the fixed cell. Each of four unlike sites was calculated.", "An element's sites are numbered in the order in which the structure lists them.", "The remaining notes are on the crystal's structure and ground state.", "r²SCAN puts the magnetic metals Cr, Fe and Co too low in energy beside many of their compounds, so one that has been made can seem unstable, most of all where that element is among its competing phases.", "r²SCAN can give a metal moments that are too large, or that the real one lacks, and can choose the wrong order.", "r²SCAN's large moments on Mn made several metals' volumes over 5% too large in our tests."], "caution": "The crystal's structure or ground state is in some doubt; see the notes after the results.", "values": {"replaces": "Mn", "site": ["Mn", "2a", 0, 0, 0], "heat_of_solution_from_its_element_eV": 4.45, "chemical_potential_of_the_replaced_atom_for_that_heat_from_its_element_eV": -0.17, "heat_of_solution_at_saturation_eV": 6.11, "change_of_volume_Å3_per_solute_atom": 28.9}, "structure": {"cell": {"a": 3.331, "b": 3.972, "c": 7.922}, "sites": [["Mn", "2a", 0, 0, 0], ["Mn", "2b", 0, 0.5, 0.2505], ["Co", "2a", 0, 0, 0.5023], ["Ge", "2b", 0, 0.5, 0.7566]], "relaxed_in": "r²SCAN", "starting_structure": "a calculated one from the Materials Project"}, "ground_state": {"method": "r²SCAN", "program": "dft", "energy_above_hull_meV_per_atom": 92, "magnetic_order": "antiferromagnetic"}, "notes_on_the_results": {"notes": ["Its heat of solution on Mn1 is 4.45 eV, counted from bcc Ba (space group Im-3m). By these energies the host lies above a mixture of other phases, and so can't grow in equilibrium. The conditions that those would set stand in for its growth, with a chemical potential, counted from the element at 0 K, of −0.17 eV for Mn. The heat would be 4.57 eV on Mn2, 4.80 eV on Co and 5.01 eV on Ge. At saturation the heat on Mn1 is 6.11 eV, with chemical potentials, counted from the elements at 0 K, of −1.66 eV for Ba and −0.17 eV for Mn, in equilibrium with solid Mn₂Co from our own calculations, solid Mn₅Ge₃ from the Materials Project, solid Co₂MnGe from the Materials Project and solid BaMn₂Ge₂ from the Materials Project. That heat depends on how stable solid Mn₂Co really is, for which only a predicted structure was used. The higher the heat at saturation, the less dissolves. The host lies 92 meV per atom above its competing phases of other formulas, and is taken as level with them for the chemical potentials, which is a convention: setting them by the host and some of those phases could move a heat by many times that much.", "With the Ba on Mn1, relaxing moves the nearest atoms: 4 Mn by between 0.08 Å inwards and 0.14 Å outwards; 4 Co by 0.04 to 0.39 Å outwards; 4 Ge by 0.10 to 0.59 Å outwards. The Ba ends 0.37 Å off the site, and as nearest neighbours has 5 Mn at 2.70 to 3.10 Å, 4 Co at 2.70 to 2.94 Å and 4 Ge at 2.91 to 3.15 Å. By the cell's stress and the host's bulk modulus, each atom of Ba would swell the crystal by 28.9 Å³, or 220% of a mean atom's volume. For the fixed cell's strain, 0.23 eV has been taken off its energy there. For a large misfit, larger cells changed the heats by up to 0.2 eV in our three tests, and may change them by more. The Ba itself has next to no moment. The cell has a net moment of 4.30 μB.", "On Mn2 the Ba would change the volume by +30.7 Å³, ends 0.61 Å off the site, and has 4 Mn at 2.64 to 2.96 Å, 2 Co at 2.69 Å and 4 Ge at 2.90 Å. On Co it would change the volume by +30.9 Å³, and has 8 Mn at 2.61 to 2.94 Å and 4 Ge at 2.88 to 2.96 Å. On Ge it would change the volume by +23.2 Å³, and has 8 Mn at 2.75 to 2.80 Å, 4 Co at 2.76 to 3.06 Å and 2 Ge at 3.28 Å.", "No site between the atoms was calculated. Each cell was relaxed again after the Ba had been pushed 0.3 Å off its place, so that no symmetry could hold it. That lowered the cell's energy by 0.06 eV for the lone Ba on Mn1, and the results above are for that form. A lower form may still have been missed. Zero-point motion and the entropy of vibrations are left out.", "The remaining notes are on the crystal's structure and ground state.", "The crystal's relaxation began in space group F-43m with 4 atoms in the primitive cell, and didn't keep that symmetry.", "Against the structure on which the magnetic orders were first compared, the lowest one's relaxation strains the crystal by up to 28.0%."]}, "run_times": {"this_property": ["Choice of a supercell: 2 s on 16 vCPUs (AMD EPYC).", "r²SCAN single point (8 atoms, 1,536 k-points, spin-polarised): 16 s on 16 vCPUs (AMD EPYC).", "r²SCAN single point, 6 runs (spin-polarised): from 21 s (8 atoms, 1,536 k-points) to 6.1 min (64 atoms, 192 k-points) on 16 vCPUs (AMD EPYC), summing to 23 min.", "r²SCAN single point (64 atoms, 192 k-points, spin-polarised): 9.6 min on 32 vCPUs (Intel Xeon).", "r²SCAN relaxation in a fixed cell, 13 runs (64 atoms, 16 k-points, spin-polarised): from 74 s (4 steps) to 3.9 min (8 steps) on 16 vCPUs (AMD EPYC), summing to 30 min.", "Together these used 19 vCPU-hours.", "Its runs, timed or not, include those on the perfect crystal, but not any shared ones behind its elements' energies and its competing phases."]}}